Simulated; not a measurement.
{"formula": "Sc6Ru5Sb", "space_group": "Immm", "property": "plasma frequency and Fermi velocity", "method": {"name": "r²SCAN", "program": "The DFT code and BoltzTraP2 26.3.1", "known_error": "In our tests on 28 metals, its plasma frequencies missed the measured ones by 13% in the median and were mostly too high, most of all in the magnets Fe and FeSn, at 1.7 and 2.6 times the measured."}, "notes": ["BoltzTraP2 interpolated the bands from 3112 irreducible k-points. The sums over the Fermi surface are at 300 K, without spin–orbit coupling. The plasma frequency is Drude's, unscreened. All electrons are taken to have one mean free path λ, which isn't calculated. Correlations that make electrons heavier are left out."], "structure": {"cell": {"a": 4.551, "b": 6.655, "c": 13.619}, "sites": [["Sc", "4g", 0, 0.2242, 0], ["Sc", "8l", 0, 0.263, 0.3259], ["Ru", "2b", 0, 0.5, 0.5], ["Ru", "4i", 0, 0, 0.1682], ["Ru", "4j", 0.5, 0, 0.3387], ["Sb", "2c", 0.5, 0.5, 0]], "relaxed_in": "r²SCAN", "starting_structure": "a calculated one from the Alexandria database"}, "values": {"plasma_frequency_eV": 3.88, "rms_fermi_velocity_1e5_m_per_s": 5.5, "resistivity_times_mean_free_path_1e-16_ohm_m2": 19.3, "lowest_plasma_frequency_eV": 2.48, "highest_plasma_frequency_eV": 5.57, "resistivity_times_mean_free_path_along_best_axis_1e-16_ohm_m2": 10.5, "resistivity_times_mean_free_path_along_worst_axis_1e-16_ohm_m2": 37.3}, "ground_state": {"method": "r²SCAN", "program": "dft", "energy_above_hull_meV_per_atom": 0, "magnetic_order": "none"}, "notes_on_the_results": {"notes": ["The plasma frequency is 5.57 eV along b, 2.81 along a and 2.48 along c, with a root mean square of 3.88. On their own k-mesh, these sums have 0.33 states per eV and atom at the Fermi level.", "The resistivity times λ is 10.5 × 10⁻¹⁶ Ω m² along b, 29.9 along a and 37.3 along c, with a harmonic mean of 19.3."]}, "run_times": {"this_property": ["r²SCAN single point with band energies, 11 runs (12 atoms, 192 k-points): from 11 s (bands at 66 k-points) to 60 s (bands at 1,037 k-points) on 16 vCPUs, summing to 5.7 min.", "BoltzTraP2, band interpolation and Boltzmann transport, 5 runs (12 atoms): from 3 s (4 bands, 66 irreducible k-points) to 56 s (5 bands, 3,112 irreducible k-points) on 4 vCPUs (Intel Xeon), summing to 77 s.", "Together these used 97 vCPU-minutes."]}}